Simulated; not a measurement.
{"fragment": "HCO", "formula": "CHO", "face": "tetragonal WSi₂(112)", "about": "Part of a network of reactions for the thermal atomic layer deposition of WSi2 on itself. The slab was cut from the crystal at rev-vdW-DF2's lattice (a = 3.226, c = 7.858 Å), and is 8.4 Å thick, with its lowest 57% of atoms held and Si outermost. In rev-vdW-DF2 it had the lowest surface energy of 19 endings of 9 low-index faces that aren't polar, each in its smallest cell, at chemical potentials midway between those of the film's equilibria with its two neighbouring solids. In rev-vdW-DF2's tests of this slab with Cl, CO and an adatom, a finer k-mesh than the energies' moved an energy of adsorption by up to 0.005 eV (0.3%), a wider cell (where the site was the same) by 0.04 eV (2.4%), and more held layers by 0.09 eV (5.5%), where the percentages are of those energies' mean size. Its outer atoms shift off their symmetric places, in patterns that lie within 0.02 eV a cell of one another. The film is taken to be this form of the crystal, though it may grow in another, or be amorphous.", "method": "Plane-wave PAW DFT. rev-vdW-DF2 made the structures and vibrations, from starts that learned potentials proposed, and r²SCAN+rVV10, optB88-vdW and RPBE are single points on those structures. optB88-vdW is close kin to rev-vdW-DF2, so their agreement shows little, and RPBE has no dispersion, so it binds large fragments too weakly. A star marks what is adsorbed. Each fragment is alone in its cell on a clean face, where a film that grows is crowded and rough. Energies are electronic, with no zero-point energy unless they say so. The slab is W24Si60, with its lowest 48 atoms held, in a cell of 1.24 nm² by 22.5 Å, with a dipole correction. Its k-mesh is 2×2 shifted for structures and 3×3 for energies, which are extrapolated from a Gaussian smearing of 0.2 eV. Each energy had a search for lower electronic states. rev-vdW-DF2's also tested for a magnet, and the other methods have spin only where it found one. Free molecules and solids were relaxed in rev-vdW-DF2 too, in cells and meshes of their own, and each method has one cutoff for them and the slab. Atoms count as bonded within 1.22 times the sum of their covalent radii plus 0.1 Å, and hollows of different stacking aren't told apart. Wavenumbers are with the slab held still, so by the reduced mass the stretch of a bond to one of its atoms is too low, by up to about half where that atom is much the lighter.", "search": "The learned potential PET-MAD relaxed 40 starts, which were made by docking it at random sites. It then tried 16 changes to the lowest. Another learned potential relaxed 96 more starts. DFT relaxed 4 of the proposed structures.", "known_errors": ["Against 9 binding energies of H, O and small molecules on Ru, Rh and Ir, derived from measurements, the mean absolute error was 0.33 eV (29% of the mean size) in rev-vdW-DF2, 0.49 (43%) in r²SCAN+rVV10, 0.33 (29%) in optB88-vdW and 0.29 (25%) in RPBE. In rev-vdW-DF2, all of them were too strong. RPBE's error is mostly that of NH₃ and two alkanes, which it binds too weakly or not at all. In rev-vdW-DF2, 7 differences between them of over 0.2 eV (0.61 on average) were 25% off, and 100% had the right sign. So rev-vdW-DF2 missed our pass mark (0.2 eV and 25%, with differences under 50% off and 85% right in sign). Trends between faces are barely tested. No measured case had a halogen, a precursor or a large ligand, or was on Mo or a compound.", "A random 75 early fragments were searched again, about three times as hard and from another seed. In rev-vdW-DF2 that found a state over 0.1 eV lower (3% of a mean formation energy) in 6 of them, by at most 0.8 eV. The larger ones among them had had about 50 to 65 starts on PET-MAD, where later ones have 112."], "first_starts_that_became_something_else_on_PET-MAD": {"CO* + H*": 3}, "formation_energy_eV": {"reaction": "CH4(g) + H2O(g) → HCO* + 2.5 H2(g)", "rev-vdW-DF2": 1.21, "r²SCAN+rVV10": 1.36, "optB88-vdW": 1.12, "RPBE": 1.89, "range": "0.77 eV, 55% of their mean size (0.24 eV without RPBE)", "signs": "agree"}, "in_rev-vdW-DF2": {"bonded": "C to 2 Si; O to 1 Si", "bonds_to_the_slab_Å": {"C1–Si(s)": [1.9, 1.99], "O3–Si(s)": [1.73]}, "own_bonds_Å": {"C1–H2": 1.11, "C1–O3": 1.4}, "bader_charge_e": -1.93, "bader_charges_e": {"C1": -0.69, "H2": 0.06, "O3": -1.3}, "work_function_eV": {"clean": 4.63, "with_it": 4.57}, "largest_move_of_a_slab_atom_Å": 0.47, "poses_and_their_eV_above_it_on_the_structures_mesh": [["C to 2 Si and 1 W; O to 1 Si", -0.02], ["C to 2 Si; O to 1 Si", 0.0], ["C to 1 Si and 1 W; O to 1 Si", 0.23], ["C to 2 Si and 1 W; O to 1 Si", 0.29]], "structure_Å": "C1 0.00 0.00 1.10; H2 -0.65 -0.14 1.98; O3 1.35 -0.27 1.36; Si(s) -0.66 -1.02 -0.36; Si(s) -0.71 1.54 0.05; Si(s) 2.08 -1.19 0.09"}, "run_times": ["a search for a fragment's poses with the learned potential PET-MAD (87 atoms): 190 s on 16 vCPUs (AMD EPYC).", "relaxations with a learned potential, and not DFT (87 atoms): 23 s on one shared H100.", "rev-vdW-DF2 relaxation of a slab, 5 runs (84 to 87 atoms): 26 to 125 s each on 16 vCPUs (AMD EPYC).", "rev-vdW-DF2 single point on a slab, with a search for lower electronic states, 4 runs (84 to 87 atoms): 18 to 311 s each on 16 vCPUs (AMD EPYC).", "r²SCAN+rVV10 single point on a slab, with a search for lower electronic states, 2 runs (84 to 87 atoms): 68 to 167 s each on 16 vCPUs (AMD EPYC).", "optB88-vdW single point on a slab, with a search for lower electronic states, 2 runs (84 to 87 atoms): 23 to 55 s each on 16 vCPUs (AMD EPYC).", "RPBE single point on a slab, with a search for lower electronic states, 2 runs (84 to 87 atoms): 18 to 43 s each on 16 vCPUs (AMD EPYC).", "rev-vdW-DF2 force constants of an adsorbate by finite differences in the DFT code (87 atoms): 288 s on 16 vCPUs (AMD EPYC)."]}